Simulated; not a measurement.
{"formula": "Na3InF6", "space_group": "R-3", "property": "refractive index and optical absorption", "method": {"name": "r²SCAN by independent particles, moved to HSE06's gap, without excitons, local fields, phonons or spin–orbit coupling", "program": "dft", "known_error": "In our tests on 54 crystals with direct gaps over 1.2 eV, it missed the refractive index measured below the gap by 3% on average, while Abbe numbers were about a quarter too high, and absorption near the edge was often only half the measured."}, "notes": ["The onsets rest on HSE06's gap, which is too narrow in such halides, and leave out excitons, which lower a real edge and so take back part of that error. In our tests on five, that gap lay from 1.5 eV under the measured edge of absorption to 0.3 above it.", "The remaining notes are on the crystal's structure and ground state.", "The gap of a halide in r²SCAN is typically 25 to 35% too narrow, by our tests."], "caution": "The crystal's structure or ground state is in some doubt; see the notes after the results.", "structure": {"cell": {"a": 5.727, "c": 14.826}, "sites": [["Na", "3a", 0, 0, 0], ["Na", "6c", 0, 0, 0.2885], ["In", "3b", 0, 0, 0.5], ["F", "18f", 0.0352, 0.3956, 0.2536]], "relaxed_in": "r²SCAN", "starting_structure": "a calculated one from the Open Quantum Materials Database"}, "values": {"refractive_index_at_long_wavelengths": 1.37, "electronic_permittivity": 1.88, "refractive_index_at_589_nm": 1.38, "refractive_index_at_589_nm_by_polarisation": {"across c": 1.37, "along c": 1.39}, "birefringence_at_long_wavelengths": 0.013, "birefringence_at_589_nm": 0.013, "abbe_number": 84, "onset_of_direct_absorption_at_1_per_μm_eV": 7.75, "onset_above_band_gap_eV": 0.17, "onset_of_direct_absorption_at_10_per_μm_eV": 8.09, "direct_absorption_at_589_nm_per_μm": 0, "efficiency_of_an_ideal_solar_cell_0.5_μm_thick_by_direct_absorption_percent": 0.0}, "ground_state": {"method": "r²SCAN", "program": "dft", "energy_above_hull_meV_per_atom": 9, "magnetic_order": "none"}, "notes_on_the_results": {"notes": ["Every transition is moved up by 1.33 eV, which makes the least direct gap 7.64 eV, as in HSE06. The band gap in HSE06 is 7.58 eV, and without phonons nothing is absorbed between the two.", "The transition across r²SCAN's least direct gap, at Γ, is forbidden or nearly so: its Kane energy 2|p|²/m is under 0.01 eV. The first transition at that point whose mean Kane energy is 1 eV or more lies 0.12 eV higher.", "The polarisations' onsets lie close together: their spread, from where one reaches 1 per μm to where all do, is 0.03 eV.", "Up to 15 eV, the mean ε₂, smoothed by 0.1 eV, has peaks of 1.2 at 9.5 eV, 1.4 at 11.3 eV and 1.3 at 14.0 eV.", "The remaining notes are on the crystal's structure and ground state.", "The crystal lies 9 meV per atom above another structure of this formula, one from the Materials Project in space group P2_1/c."]}, "run_times": {"this_property": ["HSE06 single point with band energies (10 atoms, 50 k-points, bands at 3 k-points): 10 s on 16 vCPUs (Intel Xeon).", "r²SCAN single point with independent-particle optics (10 atoms, 5×5×5 k-mesh, 74 bands, k·p interpolation between the k-points): 35 s on 4 vCPUs (Intel Xeon).", "r²SCAN single point with independent-particle optics (10 atoms, 5×5×5 k-mesh, 1 k-point for the optics, 22 empty bands): 8 s on 4 vCPUs (Intel Xeon).", "Together these used 5.5 vCPU-minutes."]}}